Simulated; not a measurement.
{"formula": "SrAuSi3", "space_group": "I4mm", "property": "sound speeds, the Debye temperature, and rough estimates of the thermal conductivity", "method": {"name": "Christoffel's equation for sound, starting from the crystal as relaxed in rVV10", "program": "VASP 6.6.1", "run_in": "rVV10", "by_quantity": ["Debye temperature, longitudinal speed of sound, transverse speed of sound: rVV10, from the elastic constants"], "in_general": "The elastic constants, from strained cells in the ground state's own method, give the speeds and the Debye temperature. Cahill's model gives the conductivity of a glass, and Slack's formula a rough one for the crystal, with no scattering calculated and the anharmonicity guessed from Poisson's ratio. In our test on 51 measured crystals, with r²SCAN's elastic constants, Slack's was typically off by a factor of 2.6, either way. The ground state's own program gives the stresses. Our own scripts fit the elastic constants to them, and apply the published formulas."}, "values": {"longitudinal_sound_speed_of_a_polycrystal_in_km/s": 4.52, "shear_sound_speed_of_a_polycrystal_in_km/s": 2.41, "Debye_mean_of_the_sound_speeds_in_km/s": 2.69, "highest_sound_speed_in_any_direction_in_km/s": 4.7, "lowest_sound_speed_in_any_direction_in_km/s": 2.11, "acoustic_impedance_of_a_polycrystal_in_MRayl": 27.4, "Debye_temperature_from_the_elastic_constants_in_K": 294, "least_lattice_thermal_conductivity_at_300_K_by_Cahill's_model_in_W/(m_K)": 0.65, "lattice_thermal_conductivity_at_300_K_by_Slack's_formula_in_W/(m_K)": null}, "structure": {"cell": {"a": 4.497, "c": 9.982}, "sites": [["Sr", "2a", 0, 0, 0], ["Au", "2a", 0, 0, 0.3685], ["Si", "2a", 0, 0, 0.6244], ["Si", "4b", 0, 0.5, 0.2433]], "relaxed_in": "rVV10", "starting_structure": "a calculated one from the Materials Project"}, "notes_on_the_results": {"notes": ["Sound, from the elastic constants by VASP's rVV10: in a polycrystal 4.52 km/s lengthwise and 2.41 in shear, from a bulk modulus of 76.6 GPa, a shear modulus of 35.4 GPa and a density of 6.07 g/cm³. Its acoustic impedance is 27.4 MRayl.", "The three waves' speeds in km/s are 4.31, 2.75 and 2.22 along a; 4.52, 2.75 and 2.75 along c. Over all directions they range from 2.11 to 4.70.", "Debye temperature: 294 K, from a mean speed of 2.69 km/s, which is over the single crystal's directions and weights the slowest waves most.", "Cahill's model gives 0.65 W/(m K) at 300 K for the conductivity that its lattice would have as a glass, which is roughly the least that it could have.", "In rVV10 it is a metal, whose electrons carry and scatter heat, so Slack's estimate is left out."]}, "run_times": {"this_calculation": ["The learned potential PET-OMat, finite-difference Hessian to precondition DFT's relaxation, 4 runs (5 atoms): 9 to 10 s each on 4 vCPUs (Intel Xeon), summing to 38 s.", "VASP, rVV10 relaxation in a fixed cell for the elastic constants, 4 runs (5 atoms, 15×15×15 k-mesh, 3 steps): 6.9 to 31 min each on 16 vCPUs (Intel Xeon), summing to 67 min.", "Together these used 18 vCPU-hours."]}}